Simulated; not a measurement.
{"step": "O2* → 2 O*", "covered_by": "O*, 12 in the cell, or 11.9 a nm²", "face": "Rh(111)", "about": "Part of a network of reactions for the thermal atomic layer deposition of Rh on itself. The slab was cut from the crystal at rev-vdW-DF2's lattice (a = 3.811 Å), and is 6.6 Å thick, with its lowest 50% of atoms held. In rev-vdW-DF2's tests of this slab with Cl, CO and an adatom, a finer k-mesh than the energies' moved an energy of adsorption by up to 0.01 eV (0.6%), a wider cell (where the site was the same) by 0.04 eV (2.1%), and more held layers by 0.06 eV (3.0%), where the percentages are of those energies' mean size. The clean slab has no moment in rev-vdW-DF2, but r²SCAN+rVV10 has a magnetic state that is 3 meV an atom lower, which isn't used.", "method": "Plane-wave PAW DFT in our DFT code. rev-vdW-DF2 made the structures and vibrations, from starts that learned potentials proposed, and r²SCAN+rVV10, optB88-vdW and RPBE are single points on those structures. optB88-vdW is close kin to rev-vdW-DF2, so their agreement shows little. RPBE has no dispersion, so it binds large fragments too weakly, to the slab and to each other. A star marks what is adsorbed. Energies are electronic, with no zero-point energy unless they say so. PET-MAD ran with D3 dispersion. The slab is Rh64, with its lowest 32 atoms held, in a cell of 1.01 nm² by 22.5 Å, with a dipole correction. Its k-mesh is 2×2 shifted for structures and 3×3 shifted for energies, which are extrapolated from a Gaussian smearing of 0.2 eV. Each energy had a search for lower electronic states. rev-vdW-DF2's also tested for a magnet, and the other methods have spin only where it found one. In a bond or a structure the slab's atoms are marked (s) and the layer's (l), and z is from the slab's highest atom under the layer alone. Atoms count as bonded within 1.22 times the sum of their covalent radii plus 0.1 Å, and hollows of different stacking aren't told apart. Wavenumbers are with the slab held still, so by the reduced mass the stretch of a bond to one of its atoms is too low, by up to about half where that atom is much the lighter. The layer is held still too, so the stretch of a heavy atom's bond to one of its light atoms can be several times too low. The layer's copies are spectators, and whatever the equation names is added to them. Every structure has that same count, which stay whole on the slab but are arranged anew, and its energy is taken against the layer alone, as its own search arranged it, which needn't be the lowest way. What is added can squeeze the spectators into the rest of a small cell, which can cost more than on a wide face at this coverage. Only a metal atom that is added, bare or in a complex, may bond to spectators, and not if one of its ligands is their like. Any other bond to one counts as another species, and so as another step. Whether such a layer would form, or last at a process's temperature, isn't tested here. Each reactant and product is at its lowest found, in a cell of its own with the whole layer. But O2* was sought by landing the free molecule, so a lower form may lie behind a barrier. A path may pass through such a form, and the values still count from the given one.", "the_layer_alone_in_rev-vdW-DF2": {"copies_by_their_bonds": {"O to 3 Rh": 12}}, "search": "The learned potential PET-MAD began 18 scans and 40 guesses with the bonds half made, tried tops in 112 further arrangements of the spectators, and refined the lowest. DFT tried 2 of its lowest paths, and a lower one may exist. Moves between sites, of the spectators too, are taken to be faster than the step.", "known_errors": ["Against 15 barriers of small molecules on Ru, Rh, Ir and NiAl, derived from measurements (three are those of functionals that match molecular beams, one of them RPBE), the mean absolute error was 0.41 eV (46% of the mean size) in rev-vdW-DF2, 0.50 (55%) in r²SCAN+rVV10, 0.35 (39%) in optB88-vdW and 0.16 (18%) in RPBE. On average rev-vdW-DF2 put the 7 from the gas 0.56 eV (77%) too low, the 5 splittings on the surface 0.29 eV (31%) too low and the 3 recombinations 0.28 eV (22%) too high. In rev-vdW-DF2, 29 differences between them of over 0.2 eV (0.87 on average) were 58% off, and 86% had the right sign. So rev-vdW-DF2 missed our pass mark (0.2 eV and 25%, with differences under 50% off and 85% right in sign). RPBE met it. Trends between faces are barely tested. No measured case had a halogen, a precursor or a large ligand, or was on Mo or a silicide.", "That check is of clean faces. Among spectators only two values were checked, water's binding among O on Ru and CO's barrier to burning among O on Rh (with 0.44 of a layer, against the measured 0.5), and the mean absolute error was 0.18 eV (20% of the mean size) in rev-vdW-DF2, 0.33 (37%) in r²SCAN+rVV10, 0.18 (21%) in optB88-vdW and 0.27 (30%) in RPBE. These are too few for a pass.", "A lower arrangement may exist. A fragment that is no step's reactant has seldom had such a start.", "Of 161 random states and tops on covered faces, a search twice as long from another seed found one lower by over 0.1 eV for 29 (18%), by 1.12 eV at most, and only a higher one for 25. It found one for 1 of the 2 that had none.", "In 14 random cases with no spin in the narrower cells, VASP's r²SCAN+rVV10 gave the saddles' heights over their two ends within 0.008 eV of this program's on average (1.0% of their mean size), and 0.04 eV at worst."], "outcome": "The top is a saddle that was converged on DFT's forces, with a negative curvature along its mode. DFT relaxations from its two sides gave the structures before and after it. Those could stop at 0.05 eV/Å, so either may be a shelf and no true minimum.", "top_above_the_reactants_eV": {"covered": {"rev-vdW-DF2": 0.38, "r²SCAN+rVV10": 0.48, "optB88-vdW": 0.37, "RPBE": 0.45, "range": "0.11 eV, 26% of their mean size (0.11 eV without RPBE)"}, "clean": {"rev-vdW-DF2": 0.09, "r²SCAN+rVV10": 0.15, "optB88-vdW": 0.08, "RPBE": 0.11}}, "top_above_the_free_molecule_eV": {"covered": {"rev-vdW-DF2": 0.05, "r²SCAN+rVV10": 0.04, "optB88-vdW": 0.02, "RPBE": 1.0, "range": "0.98 eV, 353% of their mean size (0.03 eV without RPBE)", "signs": "too near zero to tell"}, "clean": {"rev-vdW-DF2": -1.61, "r²SCAN+rVV10": -1.56, "optB88-vdW": -1.66, "RPBE": -0.81}}, "top_above_the_products_eV": {"covered": {"rev-vdW-DF2": 1.84, "r²SCAN+rVV10": 2.26, "optB88-vdW": 1.82, "RPBE": 1.82, "range": "0.44 eV, 23% of their mean size (0.44 eV without RPBE)"}, "clean": {"rev-vdW-DF2": 2.81, "r²SCAN+rVV10": 3.08, "optB88-vdW": 2.8, "RPBE": 2.69}}, "reaction_energy_eV": {"covered": {"rev-vdW-DF2": -1.46, "r²SCAN+rVV10": -1.78, "optB88-vdW": -1.45, "RPBE": -1.38, "range": "0.40 eV, 26% of their mean size (0.33 eV without RPBE)", "signs": "agree"}, "clean": {"rev-vdW-DF2": -2.72, "r²SCAN+rVV10": -2.93, "optB88-vdW": -2.72, "RPBE": -2.58}}, "rise_of_the_top_from_the_clean_face_eV": {"rev-vdW-DF2": 1.66, "r²SCAN+rVV10": 1.6, "optB88-vdW": 1.68, "RPBE": 1.81, "range": "0.21 eV, 12% of their mean size (0.08 eV without RPBE)", "signs": "agree"}, "rates": {"about": "By transition-state theory, at kT/h over the highest in free energy of the top and the two sides, with no tunnelling, diffusion or count of equivalent paths. Where two fragments meet, a constant is per site, and is to be multiplied by both coverages. The adsorbate's atoms vibrate harmonically on a rigid slab, with imaginary modes and those under 50 cm⁻¹ raised to that, which understates the entropy of what is loosely bound. They leave out the layer's own vibrations and the entropy of its arrangements.", "°C": [200, 300, 400], "forward": {"rev-vdW-DF2_zero_point_change_to_the_top_eV": -0.03, "rev-vdW-DF2_prefactor_over_the_top_at_300_°C_per_s": "6.0e+12", "log10_rate_constant_per_s": {"rev-vdW-DF2": [9.0, 9.7, 10.2], "r²SCAN+rVV10": [7.9, 8.8, 9.4], "optB88-vdW": [9.1, 9.8, 10.3], "RPBE": [8.3, 9.1, 9.7], "range": [1.2, 1.0, 0.9], "range_without_RPBE": [1.2, 1.0, 0.9]}}, "backward": {"rev-vdW-DF2_zero_point_change_to_the_top_eV": -0.03, "rev-vdW-DF2_prefactor_over_the_top_at_300_°C_per_s": "1.3e+13", "log10_rate_constant_per_s": {"rev-vdW-DF2": [-6.1, -2.7, -0.3], "r²SCAN+rVV10": [-10.6, -6.4, -3.5], "optB88-vdW": [-5.9, -2.6, -0.2], "RPBE": [-6.0, -2.6, -0.2], "range": [4.7, 3.8, 3.3], "range_without_RPBE": [4.7, 3.8, 3.3]}}, "from_the_gas": {"about": "Of an ideal gas that is trapped at every collision, and then either leaves or takes this step, on 15 sites a nm². It assumes a free way to where the path begins, which may be a ready hole in the layer, so the real chance may be orders of magnitude lower.", "collisions_per_site_and_s_at_10_Pa": [14000.0, 13000.0, 12000.0], "log10_chance_per_collision_if_the_way_in_is_free": {"rev-vdW-DF2": [-4.8, -4.6, -4.5], "r²SCAN+rVV10": [-4.8, -4.6, -4.4], "optB88-vdW": [-4.6, -4.4, -4.3], "RPBE": [-15.0, -13.0, -11.6], "range": [10.4, 8.6, 7.3], "range_without_RPBE": [0.2, 0.2, 0.2]}}}, "in_rev-vdW-DF2": {"apart": {"O2*": "O to 2 Rh; O to 1 Rh", "O*": "O to 3 Rh"}, "along_the_path": {"before": {"eV_against_the_top_on_the_structures_mesh": -0.37, "parting_O1–O2_Å": 1.38, "bonded": "O to 2 Rh; O to 1 Rh"}, "top": {"eV_against_the_top_on_the_structures_mesh": 0.0, "parting_O1–O2_Å": 1.82, "bonded": "O to 2 Rh; O to 1 Rh"}, "after": {"eV_against_the_top_on_the_structures_mesh": -0.73, "parting_O1–O2_Å": 2.99, "bonded": "O to 3 Rh; O to 1 Rh"}}, "at_the_top": {"bonds_to_the_slab_Å": {"O1–Rh(s)": [1.98, 1.98], "O2–Rh(s)": [1.82]}, "bader_charge_e": -0.87, "bader_charges_e": {"O1": -0.46, "O2": -0.41}, "work_function_eV": {"the_layer_alone": 6.73, "with_it": 6.86}, "wavenumbers_cm-1": "327i 190 248 367 528 599", "to_the_nearest_spectators_Å": ["O1–O(l) 2.76", "O1–O(l) 2.76", "O2–O(l) 3.16"], "structure_Å": "O1 0.00 0.00 1.45; O2 0.00 1.81 1.64; Rh(s) 1.26 -0.08 -0.08; Rh(s) -1.26 -0.09 -0.08; Rh(s) 0.00 2.23 -0.14; O(l) 2.61 -0.86 1.12; O(l) -2.61 -0.86 1.12; O(l) -2.53 3.65 1.14"}}, "notes": ["In RPBE the reactant lies above the free molecule at this structure, so barriers and rates from that state mean little there."], "doubts": ["The barrier to getting through the layer from the gas has no estimate here, and may be what limits this step.", "Some of these results are doubtful; see the notes after them."], "notes_on_the_results": {"doubts": ["In rev-vdW-DF2 1 of 3 starts of O2* on the clean face didn't stay as they were. The lowest of those became 2 O*, 2.59 eV below the given state, which may be short-lived."]}, "run_times": ["a search for a fragment's layers with the learned potential PET-MAD (84 atoms): 712 s on 16 vCPUs (AMD EPYC).", "anneals by molecular dynamics, and relaxations with a learned potential, and not DFT (76 atoms): 110 s on one shared H100.", "relaxations with a learned potential, and not DFT (76 atoms): 1 s on one shared H100.", "rev-vdW-DF2 relaxation of a slab in our DFT code, 4 runs (76 atoms): 27 to 43 s each on 16 vCPUs (AMD EPYC).", "rev-vdW-DF2 single point on a slab in our DFT code, with a search for lower electronic states, 3 runs (76 to 78 atoms): 16 to 362 s each on 16 vCPUs (AMD EPYC, Intel Xeon).", "a search for a fragment's poses with the learned potential PET-MAD (66 atoms): 126 s on 16 vCPUs (AMD EPYC).", "a search for a step's saddles with the learned potential PET-MAD, 2 runs (66 to 78 atoms): 215 to 679 s each on 16 vCPUs (AMD EPYC).", "a search for a fragment's poses among spectators with the learned potential PET-MAD (78 atoms): 86 s on 16 vCPUs (AMD EPYC).", "rev-vdW-DF2 search for a saddle and its ends in our DFT code, with the learned potential PET-MAD choosing the steps (78 atoms): 450 s on 16 vCPUs (AMD EPYC).", "r²SCAN+rVV10 single point on a slab in our DFT code, with a search for lower electronic states, 2 runs (76 to 78 atoms): 114 to 122 s each on 16 vCPUs (AMD EPYC).", "optB88-vdW single point on a slab in our DFT code, with a search for lower electronic states, 2 runs (76 to 78 atoms): 37 to 43 s each on 16 vCPUs (AMD EPYC).", "RPBE single point on a slab in our DFT code, with a search for lower electronic states, 2 runs (76 to 78 atoms): 30 to 38 s each on 16 vCPUs (AMD EPYC).", "rev-vdW-DF2 force constants of an adsorbate by finite differences in our DFT code (78 atoms): 137 s on 16 vCPUs (AMD EPYC)."]}